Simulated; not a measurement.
{"formula": "IrP3O9", "space_group": "P-1", "property": "Bader charges", "method": {"name": "r²SCAN, with Bader's analysis of the density", "program": "our DFT code", "known_error": "In our tests on over 100 crystals, our DFT code's and VASP's mean charges of an element differed by 0.01 e in the median, and by about 0.3 e at most, in perchlorates, where our DFT code's match a calculation with all the electrons."}, "notes": ["Sites are numbered by element in the order of the structure's list, and are given only where an element's atoms differ by 0.05 e or more.", "A Bader charge is not an oxidation state: in a salt it's usually smaller, and in an alloy it also counts how the atoms share the space.", "Our own script averages the atoms' charges, and gives any maximum of the density on a bond between two like atoms of a non-metal or metalloid to those atoms.", "The values leave out spin–orbit coupling.", "The remaining notes are on the crystal's structure and ground state.", "In our tests on compounds of Rh, Ir, Pd, Pt or Au with oxygen or a halogen, the gap in r²SCAN was typically 30 to 50% narrower than HSE06's, which may itself be too wide.", "With spin–orbit coupling a gap in r²SCAN is usually too narrow, so it needn't be nearer the real one than the gap without."], "structure": {"cell": {"a": 5.012, "b": 7.054, "c": 10.379, "alpha": 98.48, "beta": 92.13, "gamma": 92.16}, "sites": [["Ir", "1a", 0, 0, 0], ["Ir", "1g", 0, 0.5, 0.5], ["P", "2i", 0.2365, 0.3076, 0.2303], ["P", "2i", 0.4767, 0.0479, 0.8202], ["P", "2i", 0.4995, 0.3349, 0.641], ["O", "2i", 0.0854, 0.2926, 0.3503], ["O", "2i", 0.0911, 0.2688, 0.1001], ["O", "2i", 0.1873, 0.0789, 0.8428], ["O", "2i", 0.204, 0.3533, 0.6251], ["O", "2i", 0.3298, 0.8779, 0.0687], ["O", "2i", 0.3385, 0.6612, 0.477], ["O", "2i", 0.3815, 0.5131, 0.2388], ["O", "2i", 0.4518, 0.8606, 0.3062], ["O", "2i", 0.4849, 0.1719, 0.2307]], "relaxed_in": "r²SCAN", "starting_structure": "a calculated one from the Materials Project"}, "values": {"mean_charges_e": {"Ir": 1.64, "P": 3.88, "O": -1.48}, "charges_of_unlike_sites_e": {"O1": -1.42, "O2": -1.41, "O3": -1.41, "O4": -1.42, "O5": -1.42, "O6": -1.42, "O7": -1.59, "O8": -1.59, "O9": -1.59}, "mean_basin_volumes_Å3": {"Ir": 13.4, "P": 2.9, "O": 15.6}}, "ground_state": {"method": "r²SCAN", "program": "our DFT code", "energy_above_hull_meV_per_atom": 0, "magnetic_order": "none"}, "notes_on_the_results": {"notes": ["The basins leave out 10% of the cell, where the density is under 0.001 electrons per bohr³."]}, "run_times": {"this_property": ["Our DFT code, r²SCAN single point with Bader charges (26 atoms, 120 k-points): 33 s on 16 vCPUs (AMD EPYC)."]}}